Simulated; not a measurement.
{"formula": "PdH", "space_group": "Fm-3m", "property": "the elastic constants, and the bulk, shear and Young's moduli", "method": {"name": "small strains, starting from the crystal as relaxed in PBE+D3", "program": "our DFT code", "run_in": "PBE+D3", "as_run": ["Our DFT code strained the relaxed crystal, in PBE+D3."], "in_general": "The cell is strained slightly along each independent direction, its atoms are relaxed, and the elastic constants are read from the stresses, in the ground state's own method and magnetic order. The moduli are Hill's means for a dense polycrystal at 0 K. They say how a perfect crystal gives at first, and nothing of when it yields or breaks. Our DFT code, VASP or ABINIT gives the forces and stresses, and our own scripts fit the constants to them. Outside our DFT code they also relax the atoms, and they correct VASP's stress for its cutoff."}, "notes": ["Our DFT code strained the relaxed crystal, in PBE+D3."], "values": {"bulk_modulus_in_GPa": 192, "shear_modulus_in_GPa": 47, "Young's_modulus_in_GPa": 131}, "structure": {"cell": {"a": 4.078}, "sites": [["Pd", "4a", 0, 0, 0], ["H", "4b", 0.5, 0.5, 0.5]], "relaxed_in": "PBE+D3", "starting_structure": "a measured one from the Crystallography Open Database"}, "notes_on_the_results": {"notes": ["Elastic constants in GPa (atoms relaxed under strains of about 2%): C₁₁ = 229, C₁₂ = 173, C₄₄ = 67.5.", "A polycrystal, by Hill's mean: bulk modulus 192 GPa, shear modulus 47.4 GPa, Young's modulus 131 GPa, Poisson's ratio 0.39."]}, "run_times": {"this_calculation": ["Our DFT code, PBE+D3 relaxation in a fixed cell for the elastic constants, 2 runs (2 atoms, 28×28×28 k-mesh, 1 step): 2 to 3 s each on 16 vCPUs (AMD EPYC)."]}}